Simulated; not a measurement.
{"formula": "CaTa4O11", "space_group": "P6_322", "property": "barrier to an ion's migration", "of": {"ion": "Ca", "charge": 2, "mechanism": "vacancy", "path": "the easiest"}, "method": {"name": "r²SCAN in a supercell, on paths from nudged elastic bands in the learned potential PET-MAD", "program": "The DFT code, with UPET 0.3.1 and ASE 3.30 for the paths", "known_error": "For doubly charged ions in crystals without moments we have compared only four barriers with measurements, which plain r²SCAN missed by 0.1 to 0.3 eV, three of them too low."}, "notes": ["The barrier is the least energy, above the lowest form of one isolated vacancy, at which the hops that were found join into an endless path. The energy to make the vacancy, its binding to other defects, and zero-point motion are left out.", "The supercell has 96 atoms and repeats every 10.8 Å, with the crystal's lattice held. The vacancy is made by removing Ca²⁺, against a uniform background charge, so no polaron goes with it.", "The potential's own values and the size corrections come from structures that the learned potential PET-MAD relaxed and DFT didn't. The potential was trained on r²SCAN, and has no notion of charge.", "Each energy has its own size correction, for the strain between the defect and its periodic copies, which the potential finds in a cell of 288 atoms. By a sum over point charges, the charge's interaction with its copies makes the barrier too high by about 1.2 eV divided by the static permittivity, which wasn't calculated.", "Fixed settings of the search for hops, unless a run says otherwise: BFGS relaxes the defect's forms to 0.015 eV/Å or for 150 steps, whichever comes first. A band starts with 5 to 9 images between its ends, and has springs of 1 eV/Å² and the improved tangent. FIRE moves it to 0.3 eV/Å or for 25 steps, and then, with its top image climbing and looser limits for the others, to 0.04 eV/Å or for 80 steps. A band that passes a resting place is split there. A top image that hasn't settled is then moved on its own, by BFGS. A hop is given up if its ends relax to other places, if over 0.12 eV/Å is left on its top image, or if an atom jumps over 2.2 Å between images. In a larger cell BFGS relaxes each form and saddle to 0.01 eV/Å or for 110 steps, with a saddle kept from moving along its band. Any band still running 120 minutes into the search is stopped, and so is any relaxation at 180 minutes.", "Fixed settings of DFT's correction of a hop: it takes up to 10 quasi-Newton steps, which start from the potential's force constants and move no atom over 0.2 Å. They end once the next is predicted to change the energy by under 0.02 eV, or 0.06 after the last that is allowed, and that change is added. A saddle whose first forces reach 0.15 eV/Å (rms) is also tested by a step off it, if any step is left.", "The values leave out spin–orbit coupling.", "The remaining notes are on the crystal's structure and ground state.", "In a wide-gap oxide of Ti, V, Nb, Ta, Mo or W, the gap in r²SCAN is typically 0 to 15% below the measured edge of absorption, by our tests.", "With spin–orbit coupling a gap in r²SCAN is usually too narrow, so it needn't be nearer the real one than the gap without."], "caution": "Some of these results are doubtful; see the notes after them.", "values": {"barrier_eV": 1.95, "path_crosses_the_crystal": "in the ab plane", "hops_calculated_in_DFT": [{"between": "two Ca sites", "length_Å": 6.22, "direction": "along a", "saddle_above_the_lowest_form_eV": 1.95}], "neighbours_of_the_moving_ion": {"at_the_limiting_saddle": "4 O at 2.17 to 2.49 Å, 2 more O at 2.62 to 2.77 Å and 4 Ta at 3.08 to 3.59 Å", "nearest_other_atom_there": "O at 3.21 Å", "nearest_O_there_had_they_not_moved": "2.00 to 2.67 Å", "nearest_O_when_it_is_on_its_lattice_site": "8 at 2.46 to 2.65 Å"}, "size_correction_in_the_barrier_eV": 0.04, "by_the_learned_potential_alone": {"barrier_eV": 2.0, "energies_along_the_limiting_hop_without_size_correction_eV": [0.0, 0.32, 1.36, 1.96, 1.78, 1.57, 1.71, 1.86, 1.96, 1.0, 0.0], "limiting_hop_bows_by_Å": 1.7}}, "structure": {"cell": {"a": 6.222, "c": 12.287}, "sites": [["Ca", "2c", "1/3", "2/3", 0.25], ["Ta", "2d", "1/3", "2/3", 0.75], ["Ta", "6g", 0.6414, 0, 0], ["O", "4f", "1/3", "2/3", 0.034], ["O", "6g", 0.2457, 0, 0], ["O", "12i", 0.0545, 0.4343, 0.6557]], "relaxed_in": "r²SCAN", "starting_structure": "a measured one from the Crystallography Open Database"}, "ground_state": {"method": "r²SCAN", "program": "dft", "energy_above_hull_meV_per_atom": 0, "magnetic_order": "none"}, "notes_on_the_results": {"notes": ["In the potential, and before any correction for the cell's size, the limiting hop has a resting place on the way, 0.39 eV below the saddle.", "On the potential's vacancy and saddle, r²SCAN found forces of 0.13 eV/Å (rms). Relaxing them in r²SCAN moved atoms by up to 0.07 Å. That took 1 step for the vacancy and 1 step for the saddle.", "No barrier is given for all three directions, since the search in the learned potential found no path in all three directions among the hops of up to 8.3 Å that it screened. It dropped 1 of those, for lying over about 5 eV halfway or for sliding to another resting place. Longer hops weren't tried.", "In the supercell the potential has 1.96 eV for the saddle that limits its own easiest path, and on the same structures, with no atom moved, a second potential, PET-OMat, has 1.83 eV.", "The search follows a limited number of forms and hops, and can miss a lower path. Of 2 candidate hops, 1 was followed to a saddle."]}, "run_times": {"this_property": ["The learned potential PET-MAD, relaxations and nudged elastic bands for a vacancy's hops (95 atoms, at least 1 path, minima and saddles relaxed again with 287 atoms): 6.1 min on 16 vCPUs (Intel Xeon).", "The learned potential PET-MAD, finite-difference Hessian to precondition DFT's steps, 2 runs (95 atoms): 79 s each on 4 vCPUs (AMD EPYC).", "r²SCAN single point, 4 runs (95 atoms, 1 k-point, charged cell): 27 to 36 s each on 4 vCPUs (AMD EPYC), summing to 2.1 min.", "Together these used 1.9 vCPU-hours."]}}